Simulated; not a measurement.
{"formula": "Cr5Rh6Pt", "space_group": "Immm", "property": "altermagnetism and spin splitting", "method": {"name": "r²SCAN", "program": "dft", "known_error": "Its classing of a given order agreed with a second analysis for all 137 antiferromagnets in our tests, so it is as sure as the calculated order and structure."}, "notes": ["The values leave out spin–orbit coupling.", "The remaining notes are on the crystal's structure and ground state.", "r²SCAN puts the magnetic metals Cr, Fe and Co too low in energy beside many of their compounds, so one that has been made can seem unstable, most of all where that element is among its competing phases.", "r²SCAN can give a metal moments that are too large, or that the real one lacks, and can choose the wrong order.", "r²SCAN's large moments on Cr made several metals' volumes over 5% too large in our tests."], "structure": {"cell": {"a": 3.825, "b": 7.479, "c": 11.5}, "sites": [["Cr", "2a", 0, 0, 0], ["Cr", "4i", 0, 0, 0.3351], ["Cr", "4j", 0.5, 0, 0.1656], ["Rh", "4h", 0, 0.2566, 0.5], ["Rh", "8l", 0, 0.2475, 0.167], ["Pt", "2d", 0.5, 0, 0.5]], "relaxed_in": "r²SCAN", "starting_structure": "a calculated one from the Alexandria database"}, "values": {"is_altermagnet": false, "largest_spin_moment_within_a_sphere_μB": 2.88}, "ground_state": {"method": "r²SCAN", "program": "dft", "energy_above_hull_meV_per_atom": 28, "magnetic_order": "antiferromagnetic"}, "notes_on_the_results": {"notes": ["In the calculated order, spins are opposed in all of the Cr1–Cr3 pairs at 2.70 Å and in all of the Cr2–Cr3 pairs at 2.73 Å. An element's sites are numbered as they come in the structure. The real crystal's pattern can be another.", "It isn't an altermagnet, since a translation takes one spin's atoms to the other's, which makes the two spins' bands the same at every k-point. None of the orders that were searched is one."]}}